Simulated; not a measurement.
{"formula": "MnAu2", "space_group": "I4/mmm", "property": "surface energy and work function", "of": {"face": "(1 0 1)", "termination": "Au, with Mn at 1.07 Å beneath it as cut"}, "method": {"name": "r²SCAN on a slab", "program": "dft", "known_error": "In our r²SCAN tests on four faces of Fe and Ni, work functions were 0.25 to 1.0 eV too low, and Fe's mean surface energy matched measurement; other magnets' are untested."}, "notes": ["The slab was started in the crystal's magnetic order, and no other was tried at the face.", "The surface stress is rough: in our test on one face of a metal, it went from 0.8 to 1.9 N/m with the mesh and the thickness.", "The moments are sizes, for each element's outermost atoms, however deep those lie. Each is within a sphere whose radius is about 0.4 of its atom's shortest bond, so a change in that bond at the face changes the value by that alone.", "The slab is bare and stoichiometric. A learned potential (PET-OMat) chose its cut and starting positions, from which r²SCAN relaxed it. A reconstruction may have been missed, and no other thickness was tried.", "The values leave out spin–orbit coupling.", "The remaining notes are on the crystal's structure and ground state.", "r²SCAN can give a metal moments that are too large, or that the real one lacks, and can choose the wrong order.", "r²SCAN's large moments on Mn made several metals' volumes over 5% too large in our tests."], "caution": "The crystal's structure or ground state is in some doubt; see the notes after the results.", "structure": {"cell": {"a": 3.387, "c": 8.754}, "sites": [["Mn", "2a", 0, 0, 0], ["Au", "4e", 0, 0, 0.3396]], "relaxed_in": "r²SCAN", "starting_structure": "a calculated one from the Materials Project", "slab": {"atoms": 12, "thickness_A": 12.6, "surface_cell": {"a": 3.39, "b": 4.99, "gamma": 109.8}}}, "values": {"surface_energy_J_per_m2": 1.45, "work_function_eV": 4.66, "tensile_surface_stress_averaged_over_directions_N_per_m": 1.2, "outer_atoms_move_out_from_slab_middle_A": {"Au": -0.06}, "moment_within_spheres_of_topmost_atoms_μB": {"Mn": 4.28}, "their_moment_within_spheres_in_the_crystal_μB": {"Mn": 4.15}}, "ground_state": {"method": "r²SCAN", "program": "dft", "energy_above_hull_meV_per_atom": 0, "magnetic_order": "ferromagnetic", "kind_of_order_is_decided_in_this_method": false}, "notes_on_the_results": {"notes": ["The cut breaks 25.2 Mn–Au (2.78 Å) and 18.9 Au–Au (2.81 to 2.86 Å) bonds per nm², for the two new faces together.", "Another cut of this face gives 1.35 J/m², as the mean of its two sides.", "Another cut of this face gives 1.4 J/m², as the mean of its two sides.", "The remaining notes are on the crystal's structure and ground state.", "The magnetic order is undecided, since the lowest states are too close to rank with confidence."]}, "run_times": {"this_property": ["The learned potential PET-OMat, first guess at the structure, which DFT may not use (3 atoms): 7 s on 4 vCPUs (Intel Xeon).", "The learned potential PET-OMat, screening and relaxations of candidate slabs, 3 runs (at most 96 atoms): from 21 s (1 face) to 74 s (12 faces) on 16 vCPUs, summing to 2.0 min.", "r²SCAN relaxation in a fixed cell, 2 runs (spin-polarised, cell with vacuum, 4 steps): 36 s (12 atoms, 121 k-points) and 49 s (15 atoms, 64 k-points) on 4 vCPUs.", "r²SCAN relaxation in a fixed cell, 3 runs (spin-polarised, cell with vacuum, 4 steps): from 37 s (12 atoms, 121 k-points) to 3.1 min (24 atoms, 48 k-points) on 16 vCPUs (AMD EPYC), summing to 4.7 min.", "r²SCAN single point, 5 runs (spin-polarised): from 31 s (3 atoms, 4,032 k-points) to 1.9 min (12 atoms, 256 k-points, cell with vacuum) on 4 vCPUs, summing to 5.3 min.", "r²SCAN single point, 4 runs (spin-polarised): from 32 s (6 atoms, 1,848 k-points) to 2.8 min (24 atoms, 88 k-points, cell with vacuum) on 16 vCPUs (AMD EPYC), summing to 5.0 min.", "Together these used 3.6 vCPU-hours.", "These runs were for 5 cuts of its faces together."]}}